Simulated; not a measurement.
{"step": "C2H5* → C2H4* + H*", "face": "W(110)", "about": "Part of a network of reactions for the thermal atomic layer deposition of W on itself. The slab was cut from the crystal at rev-vdW-DF2's lattice (a = 3.172 Å), and is 6.7 Å thick, with its lowest 50% of atoms held. In rev-vdW-DF2's tests of this slab with Cl, CO and an adatom, a finer k-mesh than the energies' moved an energy of adsorption by up to 0.04 eV (2.1%), a wider cell (where the site was the same) by 0.010 eV (0.5%), and more held layers by 0.02 eV (0.8%), where the percentages are of those energies' mean size.", "method": "Plane-wave PAW DFT in our DFT code. rev-vdW-DF2 made the structures and vibrations, from starts that learned potentials proposed, and r²SCAN+rVV10, optB88-vdW and RPBE are single points on those structures. optB88-vdW is close kin to rev-vdW-DF2, so their agreement shows little, and RPBE has no dispersion, so it binds large fragments too weakly. A star marks what is adsorbed. Each fragment is alone in its cell on a clean face, where a film that grows is crowded and rough. Energies are electronic, with no zero-point energy unless they say so. The slab is W64, with its lowest 32 atoms held, in a cell of 1.14 nm² by 22.5 Å, with a dipole correction. Its k-mesh is 3×3 for structures and 3×3 for energies, which are extrapolated from a Gaussian smearing of 0.2 eV. Each energy had a search for lower electronic states. rev-vdW-DF2's also tested for a magnet, and the other methods have spin only where it found one. Wavenumbers are with the slab held still, so by the reduced mass the stretch of a bond to one of its atoms is too low, by up to about half where that atom is much the lighter. Reactants and products are each at their lowest found, and apart, from runs that aren't among those timed here. Atoms count as bonded within 1.22 times the sum of their covalent radii plus 0.1 Å, and hollows of different stacking aren't told apart.", "search": "The learned potential PET-MAD began 18 scans and 40 guesses with the bonds half made, and refined the lowest, which it also tried at 24 other places. Another learned potential climbed from 32 copies of the lowest tops. DFT tried 3 of the lowest paths, and a lower one may exist. Moves between sites and conformers are taken to be faster than the step. One calculator jumped between all these structures, which is the likely cause of any warning on its trajectory's energy.", "known_errors": ["Against 15 barriers of small molecules on Ru, Rh, Ir and NiAl, derived from measurements (three are those of functionals that match molecular beams, one of them RPBE), the mean absolute error was 0.41 eV (46% of the mean size) in rev-vdW-DF2, 0.50 (55%) in r²SCAN+rVV10, 0.35 (39%) in optB88-vdW and 0.16 (18%) in RPBE. On average rev-vdW-DF2 put the 7 from the gas 0.56 eV (77%) too low, the 5 splittings on the surface 0.29 eV (31%) too low and the 3 recombinations 0.28 eV (22%) too high. In rev-vdW-DF2, 29 differences between them of over 0.2 eV (0.87 on average) were 58% off, and 86% had the right sign. So rev-vdW-DF2 missed our pass mark (0.2 eV and 25%, with differences under 50% off and 85% right in sign). RPBE met it. Trends between faces are barely tested. No measured case had a halogen, a precursor or a large ligand, or was on Mo or a silicide.", "A random 162 steps were searched again on PET-MAD alone, about three times as hard and from another seed. In rev-vdW-DF2 its top was over 0.1 eV lower (about 14% of a typical barrier) in 24, and that much higher in 11. Only 10 of the lower ones were converged saddles that lead to the products, and those were at most 0.5 eV lower.", "As a test of the program alone, VASP made r²SCAN+rVV10 single points on the same structures for 1099 steps of smaller fragments without spin. Its barriers differed from our DFT code's by a mean 0.004 eV (0.6% of their mean size), and by at most 0.03."], "outcome": "The top is a saddle that was converged on DFT's forces, with a negative curvature along its mode. DFT relaxations from its two sides gave the structures before and after it. Those could stop at 0.05 eV/Å, so either may be a shelf and no true minimum.", "top_above_the_reactants_eV": {"rev-vdW-DF2": 0.26, "r²SCAN+rVV10": 0.26, "optB88-vdW": 0.31, "RPBE": 0.31, "range": "0.05 eV, 18% of their mean size (0.05 eV without RPBE)"}, "reaction_energy_eV": {"rev-vdW-DF2": -0.65, "r²SCAN+rVV10": -0.79, "optB88-vdW": -0.59, "RPBE": -0.55, "range": "0.24 eV, 37% of their mean size (0.20 eV without RPBE)", "signs": "agree"}, "rates": {"about": "By transition-state theory, at kT/h over the highest in free energy of the top and the two sides, with no tunnelling, diffusion or count of equivalent paths. Where two fragments meet, a constant is per site, and is to be multiplied by both coverages. The adsorbate's atoms vibrate harmonically on a rigid slab, with imaginary modes and those under 50 cm⁻¹ raised to that, which understates the entropy of what is loosely bound.", "°C": [200, 300, 400], "forward": {"rev-vdW-DF2_zero_point_change_to_the_top_eV": -0.13, "rev-vdW-DF2_prefactor_over_the_top_at_300_°C_per_s": "4.9e+12", "log10_rate_constant_per_s": {"rev-vdW-DF2": [11.2, 11.5, 11.7], "r²SCAN+rVV10": [11.2, 11.5, 11.7], "optB88-vdW": [10.7, 11.1, 11.4], "RPBE": [10.7, 11.1, 11.4], "range": [0.5, 0.4, 0.3], "range_without_RPBE": [0.5, 0.4, 0.3]}}, "backward": {"rev-vdW-DF2_zero_point_change_to_the_top_eV": 0.02, "rev-vdW-DF2_prefactor_over_the_top_at_300_°C_per_s": "1.2e+13", "log10_rate_constant_per_s": {"rev-vdW-DF2": [3.2, 5.0, 6.2], "r²SCAN+rVV10": [1.7, 3.7, 5.2], "optB88-vdW": [3.3, 5.1, 6.3], "RPBE": [3.7, 5.3, 6.5], "range": [2.0, 1.6, 1.3], "range_without_RPBE": [1.6, 1.4, 1.1]}}}, "in_rev-vdW-DF2": {"apart": {"C2H5*": "C to 3 W; H to 1 W (×3); C to 1 W", "C2H4*": "C to 3 W; H to 1 W (×2); C to 2 W", "H*": "H to 3 W"}, "along_the_path": {"before": {"eV_against_the_top_on_the_structures_mesh": -0.22, "parting_C4–H6_Å": 1.16, "bonded": "C to 3 W; H to 1 W (×3); C to 1 W"}, "top": {"eV_against_the_top_on_the_structures_mesh": 0.0, "parting_C4–H6_Å": 1.52, "bonded": "C to 3 W; H to 1 W (×3); C to 1 W"}, "after": {"eV_against_the_top_on_the_structures_mesh": -0.66, "parting_C4–H6_Å": 2.6, "bonded": "C to 3 W; H to 1 W (×2); C to 1 W; H to 3 W"}}, "at_the_top": {"bonds_to_the_slab_Å": {"C1–W(s)": [2.33, 2.34, 2.44], "H2–W(s)": [2.14], "H3–W(s)": [2.1], "C4–W(s)": [2.31], "H6–W(s)": [1.82]}, "own_bonds_Å": {"C1–H2": 1.14, "C1–H3": 1.15, "C1–C4": 1.49, "C4–H5": 1.1, "C4–H7": 1.09}, "bader_charge_e": -0.68, "bader_charges_e": {"C1": -0.47, "H2": 0.01, "H3": -0.02, "C4": -0.15, "H5": 0.05, "H6": -0.15, "H7": 0.06}, "work_function_eV": {"clean": 5.02, "with_it": 4.47}, "d_band_centre_of_the_bonded_atoms_when_clean_eV": 0.0, "largest_move_of_a_slab_atom_Å": 0.13, "wavenumbers_cm-1": "996i 149 219 308 372 386 476 675 828 989 1003 1088 1118 1177 1264 1398 1753 2403 2505 2984 3058", "structure_Å": "C1 0.00 0.00 1.73; H2 -0.90 0.59 2.09; H3 -0.20 -1.09 2.02; C4 1.24 0.49 2.40; H5 1.77 -0.28 2.98; H6 2.52 0.71 1.61; H7 1.13 1.43 2.95; W(s) -0.30 -1.72 0.03; W(s) -1.30 0.90 0.02; W(s) 1.48 0.85 0.12"}}, "run_times": ["a search for a fragment's poses with the learned potential PET-MAD (71 atoms): 154 s on 16 vCPUs (Intel Xeon).", "a search for a step's saddles with the learned potential PET-MAD (71 atoms): 476 s on 16 vCPUs (AMD EPYC).", "rev-vdW-DF2 search for a saddle and its ends in our DFT code, with the learned potential PET-MAD choosing the steps, 2 runs (71 atoms): 400 to 2,753 s each on 16 vCPUs (AMD EPYC, Intel Xeon).", "rev-vdW-DF2 relaxation of a slab in our DFT code (64 atoms): 78 s on 16 vCPUs (Intel Xeon).", "rev-vdW-DF2 single point on a slab in our DFT code, with a search for lower electronic states, 3 runs (64 to 71 atoms): 35 to 608 s each on 16 vCPUs (AMD EPYC, Intel Xeon).", "r²SCAN+rVV10 single point on a slab in our DFT code, with a search for lower electronic states, 2 runs (64 to 71 atoms): 196 to 420 s each on 16 vCPUs (Intel Xeon).", "optB88-vdW single point on a slab in our DFT code, with a search for lower electronic states, 2 runs (64 to 71 atoms): 48 to 75 s each on 16 vCPUs (AMD EPYC).", "RPBE single point on a slab in our DFT code, with a search for lower electronic states, 2 runs (64 to 71 atoms): 36 to 84 s each on 16 vCPUs (AMD EPYC, Intel Xeon).", "searches for saddles and their ends with a learned potential, and not DFT (71 atoms): 9 s on one shared H100.", "rev-vdW-DF2 force constants of an adsorbate by finite differences in our DFT code, 2 runs (71 atoms): 506 to 865 s each on 16 vCPUs (AMD EPYC)."]}